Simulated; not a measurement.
{"formula": "IrPd2Zn8", "space_group": "Immm", "property": "electric field gradients and quadrupole couplings", "method": {"name": "r²SCAN", "program": "our DFT code", "known_error": "These runs use's own PAW data, which differ from the ground state's."}, "notes": ["The gradients are for atoms at rest. Vzz is the tensor's principal value of largest size. A coupling is the size of eQVzz/h, for the isotope's tabulated quadrupole moment Q (Stone, IAEA, INDC(NDS)-0833, 2021). A site's number counts its element's sites in the structure's order.", "Spin–orbit coupling is left out, which can move the gradients at and beside Ir. In our tests it moved some heavy elements' by next to nothing, and Bi's in Bi₂Se₃ by over half."], "caution": "Some of these results are doubtful; see the notes after them.", "values": {"sites": {"Ir": {"Vzz_1e21_V_per_m2": -10.7, "asymmetry": 0.77, "Vzz_axis": "along b", "isotope": "191Ir", "quadrupole_coupling_size_MHz": 211, "highest_NQR_line_MHz": 115}, "Pd": {"Vzz_1e21_V_per_m2": 5.18, "asymmetry": 0.04, "isotope": "105Pd", "quadrupole_coupling_size_MHz": 82.6, "highest_NQR_line_MHz": 24.8}, "Zn1": {"Vzz_1e21_V_per_m2": 0.89, "asymmetry": 0.52, "isotope": "67Zn", "quadrupole_coupling_size_MHz": 2.62, "highest_NQR_line_MHz": 0.749}, "Zn2": {"Vzz_1e21_V_per_m2": 6.63, "asymmetry": 0.45, "isotope": "67Zn", "quadrupole_coupling_size_MHz": 19.6, "highest_NQR_line_MHz": 5.66}, "Zn3": {"Vzz_1e21_V_per_m2": -6.19, "asymmetry": 0.77, "isotope": "67Zn", "quadrupole_coupling_size_MHz": 18.3, "highest_NQR_line_MHz": 5.02}}}, "structure": {"cell": {"a": 4.111, "b": 6.65, "c": 11.494}, "sites": [["Ir", "2a", 0, 0, 0], ["Pd", "4i", 0, 0, 0.2941], ["Zn", "4h", 0, 0.1977, 0.5], ["Zn", "4j", 0.5, 0, 0.1487], ["Zn", "8l", 0, 0.2942, 0.1432]], "relaxed_in": "r²SCAN", "starting_structure": "a calculated one from the Alexandria database"}, "ground_state": {"method": "r²SCAN", "program": "our DFT code", "energy_above_hull_meV_per_atom": 26, "magnetic_order": "none"}, "notes_on_the_results": {"notes": ["By Löwdin's projections in our DFT code, Ir's d orbitals hold 8.63 electrons, and dxy + dx²−y² − (dxz + dyz)/2 − dz² is +0.05, with z along the axis of Vzz. These counts move charge from anions to cations, so they compare only between sites with like neighbours, and to about 0.03 electron. A positive imbalance makes Vzz more positive, but uneven p orbitals, which aren't counted, often outweigh it.", "The gradient at Pd is what is left of large parts that cancel. In our repeats of gradients over 0.3 × 10²¹ V/m² that passed our other checks, our DFT code's and VASP's sizes differed by over a quarter at 3 of 36 sites of Pd.", "The gradient at Ir is less sure than the known error says.", "At Pd, Zn1, Zn2 and Zn3, a coarser mesh of k-points may change the gradient by up to a quarter, or by 0.04 × 10²¹ V/m² where it is small."]}, "run_times": {"this_property": ["Our DFT code, r²SCAN single point with electric field gradients (11 atoms, 1,296 k-points): 2.2 min on 4 vCPUs (Intel Xeon).", "Our DFT code, r²SCAN single point with electric field gradients on a coarser k-mesh as a check (11 atoms, 648 k-points): 20 s on 4 vCPUs (Intel Xeon).", "Our DFT code, r²SCAN single point (11 atoms, 648 k-points): 13 s on 16 vCPUs (AMD EPYC).", "Together these used 14 vCPU-minutes."]}}